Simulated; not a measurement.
{"material": "amorphous Mg₀.₅Ti₀.₅O₁.₂₉N₀.₁₄ on SiGe₃", "family": "amorphous insulators on silicon, germanium and other cubic channels", "design": {"channel": "SiGe3", "host": "Mg", "guest": "Ti", "share": 0.5, "nitrogen": 0.1}, "what": "one cell of amorphous Mg₀.₅Ti₀.₅O₁.₂₉N₀.₁₄", "formula": "Mg23Ti23N6O60", "method": "Quenched from the melt with the learned potential PET-MAD, which also gave the vibrations, and relaxed with its cell in r²SCAN (our DFT code). The gap with vibrations is from one snapshot, so its difference from the gap at rest is noisy. A gap is at Γ. It passes over one filled level for every 20 anions, and up to as many empty ones that are spread over fewer than ten atoms. The optical permittivity is from r²SCAN in VASP.", "check_against_measurements": {"summary": "This method failed its check, against internal photoemission from one group on 12 channels and photoemission from seven groups on silicon. Between channels, a change in the insulator's conduction edge over the channel's valence edge was 0.68 eV off (root mean square), where 0.5 was allowed and predicting no change gives 0.70. A change of insulator was 0.69 eV off for electrons, against 0.64, and 0.87 for holes, against 0.92. Without silica, both were about twice as far off as predicting no change. Against internal photoemission, the conduction edges of insulators other than silica lay 0.5 eV too low on silicon, on average, and 0.5 eV too high on germanium. Barriers for holes were 0.7 eV too high on average, and Al₂O₃'s and HfO₂'s on silicon 0.9 to 2.3 eV too high. Nine of the alloy channels weren't compared, SiGe among them. The channel's gap, which the barrier for electrons subtracts, is unchecked, as are the density, the permittivity and the bonds.", "properties": {}}, "caveats": ["By our own rule, a cell is partly crystallised if its cations' strongest Bragg peak is over half a perfect crystal's. Glassy ones have 0.15 to 0.4 of it, and some lie between.", "The hybrid's gaps of these glasses can miss those of real films by about 2 eV either way. Silica's is 9.9 eV against a measured 8.9 (Afanas'ev and Stesmans, 2000)."], "quench_ps": 13.8, "partly_crystallised": false, "density_g_cm3": 3.338, "optical_permittivity_zz": 4.071, "gap_ev": {"r2scan": 3.099, "hse06": 4.119, "dielectric_dependent_pbe0": 4.847, "dielectric_dependent_pbe0_with_vibrations": 4.581}, "cations": {"Mg": {"anions_around": 4.913, "median_bond_angstrom": 2.028}, "Ti": {"anions_around": 5.391, "median_bond_angstrom": 1.936}}, "largest_force_left_ev_angstrom": 0.027, "structure_from_learned_potential": {"lattice_angstrom": [[11.01, 0.0, 0.0], [0.0, 11.01, 0.0], [0.0, 0.0, 11.01]], "sites_fractional": [["O", 0.4205, 0.7365, 0.3879], ["Mg", 0.7913, 0.9965, 0.3406], ["Mg", 0.995, 0.752, 0.6517], ["Mg", 0.3717, 0.0277, 0.5751], ["Ti", 0.6576, 0.1549, 0.5384], ["O", 0.9985, 0.1801, 0.6537], ["O", 0.195, 0.556, 0.3401], ["O", 0.0342, 0.3951, 0.8635], ["Ti", 0.6799, 0.4907, 0.895], ["N", 0.8333, 0.9561, 0.8121], ["O", 0.2941, 0.9115, 0.9824], ["Ti", 0.9961, 0.2678, 0.4963], ["Mg", 0.1374, 0.3643, 0.7135], ["O", 0.1384, 0.9117, 0.2789], ["O", 0.8445, 0.3724, 0.5087], ["O", 0.6982, 0.8165, 0.3805], ["O", 0.5251, 0.7537, 0.1666], ["O", 0.5901, 0.2997, 0.5731], ["O", 0.287, 0.2585, 0.6681], ["Mg", 0.0292, 0.8664, 0.8771], ["Ti", 0.7755, 0.529, 0.5558], ["Ti", 0.9465, 0.5389, 0.8167], ["Mg", 0.6532, 0.8958, 0.5351], ["Mg", 0.5888, 0.6669, 0.3232], ["O", 0.339, 0.4306, 0.0455], ["O", 0.9271, 0.7224, 0.8187], ["Ti", 0.2835, 0.3009, 0.4891], ["O", 0.7917, 0.021, 0.5335], ["O", 0.1128, 0.5888, 0.9879], ["Mg", 0.0704, 0.9293, 0.4762], ["O", 0.6402, 0.6502, 0.8438], ["Mg", 0.5576, 0.7331, 0.9905], ["O", 0.3927, 0.9827, 0.2727], ["O", 0.7414, 0.5758, 0.3805], ["O", 0.3985, 0.4131, 0.5105], ["O", 0.742, 0.3679, 0.1873], ["Ti", 0.3925, 0.816, 0.2424], ["N", 0.12, 0.3721, 0.5252], ["Ti", 0.293, 0.2778, 0.1628], ["O", 0.1958, 0.7742, 0.8122], ["Mg", 0.4932, 0.1276, 0.3103], ["O", 0.6634, 0.1274, 0.3686], ["Mg", 0.8403, 0.4323, 0.3253], ["Ti", 0.3592, 0.1809, 0.805], ["Ti", 0.9942, 0.8722, 0.2071], ["O", 0.2757, 0.2155, 0.9403], ["O", 0.816, 0.4981, 0.7311], ["N", 0.5536, 0.3897, 0.8135], ["Ti", 0.1642, 0.4376, 0.9724], ["Mg", 0.6101, 0.983, 0.9081], ["O", 0.8591, 0.6781, 0.5538], ["O", 0.499, 0.8474, 0.8572], ["O", 0.4879, 0.5232, 0.2727], ["O", 0.4564, 0.2536, 0.1915], ["O", 0.7456, 0.1725, 0.704], ["Mg", 0.9577, 0.6401, 0.0784], ["Ti", 0.8763, 0.0465, 0.6773], ["O", 0.574, 0.5056, 0.0236], ["O", 0.4267, 0.5705, 0.7368], ["O", 0.6731, 0.8079, 0.6813], ["O", 0.2826, 0.72, 0.1715], ["O", 0.2476, 0.3369, 0.3183], ["N", 0.6117, 0.5691, 0.5956], ["O", 0.7058, 0.8373, 0.9753], ["Ti", 0.4186, 0.4913, 0.8994], ["O", 0.9554, 0.4824, 0.1688], ["O", 0.7144, 0.1182, 0.9556], ["Mg", 0.3662, 0.5522, 0.4004], ["Ti", 0.6646, 0.2246, 0.8415], ["Mg", 0.8896, 0.0776, 0.986], ["O", 0.4091, 0.8027, 0.6514], ["O", 0.9815, 0.5406, 0.3902], ["O", 0.9793, 0.3053, 0.3235], ["O", 0.0398, 0.8133, 0.0525], ["O", 0.3519, 0.1545, 0.4352], ["O", 0.5474, 0.0372, 0.5661], ["Mg", 0.2462, 0.6168, 0.7314], ["Ti", 0.5365, 0.7084, 0.7081], ["Mg", 0.0204, 0.1657, 0.2194], ["Ti", 0.3349, 0.8801, 0.825], ["O", 0.271, 0.6032, 0.5536], ["O", 0.925, 0.8789, 0.3832], ["O", 0.0827, 0.1182, 0.4146], ["Ti", 0.8437, 0.7253, 0.3835], ["N", 0.2999, 0.0311, 0.7509], ["O", 0.8486, 0.5433, 0.9666], ["O", 0.0973, 0.7468, 0.5059], ["O", 0.064, 0.5692, 0.6861], ["O", 0.7599, 0.3412, 0.9279], ["O", 0.9345, 0.2312, 0.0724], ["Mg", 0.2926, 0.7766, 0.5131], ["Mg", 0.5672, 0.3947, 0.1798], ["Mg", 0.1188, 0.0671, 0.7348], ["Ti", 0.8582, 0.3722, 0.072], ["O", 0.25, 0.9444, 0.484], ["O", 0.8984, 0.7255, 0.2222], ["O", 0.0556, 0.0404, 0.9047], ["O", 0.3921, 0.6452, 0.9587], ["N", 0.2069, 0.1324, 0.1806], ["O", 0.1393, 0.3678, 0.124], ["Mg", 0.3991, 0.586, 0.1335], ["Mg", 0.2011, 0.0621, 0.0075], ["O", 0.9075, 0.0137, 0.1837], ["O", 0.5182, 0.1323, 0.836], ["Mg", 0.2151, 0.7444, 0.0098], ["Ti", 0.1116, 0.5817, 0.4958], ["Ti", 0.0884, 0.439, 0.2808], ["Ti", 0.2329, 0.0477, 0.332], ["Ti", 0.5164, 0.4393, 0.6392], ["Ti", 0.77, 0.8009, 0.8292], ["O", 0.0168, 0.9368, 0.6535], ["O", 0.2606, 0.4539, 0.8269]]}, "structure_after_r2scan": {"lattice_angstrom": [[10.96, 0.206, -0.052], [0.206, 11.285, -0.116], [-0.052, -0.116, 10.879]], "sites_fractional": [["O", 0.4241, 0.7377, 0.3935], ["Mg", 0.7818, 0.9891, 0.3394], ["Mg", 0.004, 0.7555, 0.6573], ["Mg", 0.3563, 0.0537, 0.5823], ["Ti", 0.6433, 0.1411, 0.5378], ["O", 0.9849, 0.1707, 0.647], ["O", 0.1963, 0.5532, 0.3379], ["O", 0.0472, 0.4021, 0.8552], ["Ti", 0.6919, 0.4921, 0.8929], ["N", 0.8123, 0.9532, 0.8039], ["O", 0.2741, 0.9061, 0.9902], ["Ti", 0.9978, 0.2619, 0.4982], ["Mg", 0.1574, 0.3844, 0.7073], ["O", 0.1379, 0.9105, 0.2798], ["O", 0.8447, 0.3811, 0.5087], ["O", 0.6944, 0.8163, 0.3802], ["O", 0.5248, 0.7459, 0.1662], ["O", 0.5835, 0.2885, 0.5607], ["O", 0.3008, 0.2503, 0.6691], ["Mg", 0.0285, 0.866, 0.8832], ["Ti", 0.7881, 0.5333, 0.5527], ["Ti", 0.9573, 0.5462, 0.8178], ["Mg", 0.64, 0.892, 0.5363], ["Mg", 0.5928, 0.662, 0.3231], ["O", 0.3494, 0.4397, 0.0383], ["O", 0.927, 0.7259, 0.8202], ["Ti", 0.2853, 0.302, 0.4773], ["O", 0.7781, 0.01, 0.5334], ["O", 0.1106, 0.5909, 0.9826], ["Mg", 0.0682, 0.932, 0.4776], ["O", 0.6326, 0.6502, 0.8429], ["Mg", 0.5532, 0.7503, 0.9865], ["O", 0.3898, 0.9747, 0.2695], ["O", 0.7505, 0.5829, 0.3777], ["O", 0.3946, 0.4139, 0.5079], ["O", 0.7448, 0.3683, 0.1852], ["Ti", 0.3913, 0.8096, 0.2448], ["N", 0.1244, 0.3592, 0.526], ["Ti", 0.2893, 0.2669, 0.1477], ["O", 0.1866, 0.7777, 0.813], ["Mg", 0.4839, 0.1216, 0.3], ["O", 0.6499, 0.1127, 0.3666], ["Mg", 0.8448, 0.4365, 0.323], ["Ti", 0.3533, 0.1789, 0.8149], ["Ti", 0.9907, 0.8705, 0.2095], ["O", 0.2726, 0.2167, 0.9596], ["O", 0.8238, 0.5104, 0.7307], ["N", 0.5699, 0.3925, 0.807], ["Ti", 0.1753, 0.4447, 0.9698], ["Mg", 0.6217, 0.9941, 0.905], ["O", 0.8668, 0.684, 0.5544], ["O", 0.4922, 0.8835, 0.8838], ["O", 0.4935, 0.5223, 0.2722], ["O", 0.4545, 0.2489, 0.183], ["O", 0.7375, 0.1694, 0.7019], ["Mg", 0.9587, 0.6363, 0.0831], ["Ti", 0.865, 0.0409, 0.6745], ["O", 0.5797, 0.503, 0.02], ["O", 0.4327, 0.5552, 0.7258], ["O", 0.6609, 0.7965, 0.6761], ["O", 0.2856, 0.7144, 0.1717], ["O", 0.2491, 0.3345, 0.3122], ["N", 0.6146, 0.5589, 0.5831], ["O", 0.7095, 0.835, 0.9754], ["Ti", 0.4321, 0.495, 0.8956], ["O", 0.956, 0.4806, 0.1714], ["O", 0.7143, 0.1293, 0.9615], ["Mg", 0.369, 0.5537, 0.3989], ["Ti", 0.6653, 0.2324, 0.8418], ["Mg", 0.886, 0.0823, 0.9985], ["O", 0.3996, 0.7809, 0.6788], ["O", 0.987, 0.5351, 0.3983], ["O", 0.9826, 0.3078, 0.3255], ["O", 0.0348, 0.809, 0.0559], ["O", 0.3471, 0.1514, 0.4279], ["O", 0.5334, 0.0324, 0.5733], ["Mg", 0.2607, 0.6295, 0.7329], ["Ti", 0.5431, 0.6841, 0.6966], ["Mg", 0.0144, 0.1604, 0.2305], ["Ti", 0.3333, 0.8827, 0.8342], ["O", 0.2756, 0.6097, 0.5506], ["O", 0.9222, 0.8813, 0.3838], ["O", 0.071, 0.1138, 0.4122], ["Ti", 0.8434, 0.7308, 0.3874], ["N", 0.2909, 0.0339, 0.7658], ["O", 0.8532, 0.5439, 0.9657], ["O", 0.1007, 0.7535, 0.504], ["O", 0.0738, 0.5734, 0.6836], ["O", 0.7726, 0.3433, 0.9216], ["O", 0.9412, 0.2302, 0.0783], ["Mg", 0.2967, 0.7832, 0.523], ["Mg", 0.5653, 0.3882, 0.1768], ["Mg", 0.105, 0.0657, 0.7408], ["Ti", 0.8644, 0.3704, 0.0729], ["O", 0.2496, 0.9498, 0.4928], ["O", 0.9033, 0.7254, 0.2266], ["O", 0.0426, 0.0386, 0.909], ["O", 0.3963, 0.6513, 0.9479], ["N", 0.2038, 0.1314, 0.1853], ["O", 0.1479, 0.3751, 0.1188], ["Mg", 0.4128, 0.5891, 0.1271], ["Mg", 0.1924, 0.0612, 0.008], ["O", 0.903, 0.0123, 0.1832], ["O", 0.5165, 0.1465, 0.8369], ["Mg", 0.2108, 0.7423, 0.0098], ["Ti", 0.1159, 0.593, 0.4943], ["Ti", 0.0931, 0.4347, 0.2849], ["Ti", 0.2326, 0.0395, 0.3295], ["Ti", 0.5219, 0.4311, 0.6299], ["Ti", 0.7654, 0.8, 0.8247], ["O", 0.0108, 0.9359, 0.6572], ["O", 0.2723, 0.4573, 0.824]]}, "run_times": ["r²SCAN and HSE06 on the channel's crystal in our DFT code (8 atoms): 227 s on 16 vCPUs (AMD EPYC).", "melt, quench and vibrations of the glass with PET-MAD, 6 runs (112 atoms): 2,342 to 2,683 s each on 4 vCPUs (AMD EPYC).", "r²SCAN relaxation of the glass in our DFT code, 6 runs (112 atoms): 168 to 383 s each on 16 vCPUs (AMD EPYC, Intel Xeon).", "levels of the glass in our DFT code, once with HSE06 and twice with dielectric-dependent PBE0, 6 runs (112 atoms): 329 to 801 s each on 16 vCPUs (AMD EPYC, Intel Xeon).", "melt and quench of the insulator on the channel with PET-MAD, 10 runs (244 atoms): 543 to 1,550 s each on 16 vCPUs (AMD EPYC, Intel Xeon).", "r²SCAN relaxation of the stack in our DFT code, 10 runs (244 atoms): 250 to 735 s each on 16 vCPUs (AMD EPYC, Intel Xeon)."]}